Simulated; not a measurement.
{"formula": "C8H13Br2NO4", "space_group": "P2_1", "property": "refractive index and optical absorption", "method": {"name": "r²SCAN+rVV10 by independent particles, moved to HSE06's gap, without excitons, local fields, phonons or spin–orbit coupling", "program": "dft", "known_error": "In our tests on three crystals of molecules or rare-gas atoms the refractive index was 6 to 9% too high, partly because their relaxed cells are denser than the measured ones."}, "notes": ["Local fields, which are strong in a molecule or a molecular ion, would lower the index most along its bonds, and can halve the birefringence, though they hardly changed a carbonate's.", "The onsets rest on HSE06's gap, which is too narrow in such crystals, and leave out excitons, which lower a real edge and so take back much of that error, or reverse it. In our two tests, that gap lay 0.3 and 0.4 eV above the measured edge of absorption.", "Coordinates of k are in the reciprocal axes of the conventional cell.", "The remaining notes are on the crystal's structure and ground state.", "In a crystal of molecules, the gap in r²SCAN+rVV10 was typically 35 to 45% narrower than by G₀W₀ in our tests."], "structure": {"cell": {"a": 6.125, "b": 9.231, "c": 9.805, "beta": 90.57}, "sites": [["C", "2a", 0.1283, 0.0072, 0.1944], ["C", "2a", 0.1465, 0.8585, 0.1304], ["C", "2a", 0.2084, 0.5, 0.3919], ["C", "2a", 0.2351, 0.6521, 0.4473], ["C", "2a", 0.2462, 0.7454, 0.2258], ["C", "2a", 0.2532, 0.8599, 0.9923], ["C", "2a", 0.305, 0.4955, 0.2495], ["C", "2a", 0.3072, 0.3865, 0.4859], ["H", "2a", 0.0524, 1.0047, 0.2939], ["H", "2a", 0.0475, 0.0826, 0.1253], ["H", "2a", 0.1516, 0.6673, 0.5435], ["H", "2a", 0.1726, 0.9387, 0.9262], ["H", "2a", 0.2366, 0.3919, 0.5876], ["H", "2a", 0.2462, 0.7535, 0.945], ["H", "2a", 0.2689, 0.394, 0.1977], ["H", "2a", 0.2796, 0.2786, 0.4444], ["H", "2a", 0.4106, 0.6694, 0.4637], ["H", "2a", 0.4245, 0.8912, 1.0042], ["H", "2a", 0.4231, 0.7673, 0.2368], ["H", "2a", 0.4824, 0.4069, 0.4942], ["H", "2a", 0.4829, 0.5074, 0.2608], ["O", "2a", 0.089, 0.8618, 0.6913], ["O", "2a", 0.1485, 0.7564, 0.3545], ["O", "2a", 0.1655, 0.0361, 0.5532], ["O", "2a", 0.2159, 0.6081, 0.1671], ["N", "2a", 0.037, 0.9645, 0.6195], ["Br", "2a", 0.1668, 0.3019, 0.8993], ["Br", "2a", 0.4204, 0.0919, 0.2272]], "relaxed_in": "r²SCAN+rVV10", "starting_structure": "a measured one from the Crystallography Open Database"}, "values": {"refractive_index_at_long_wavelengths": 1.67, "electronic_permittivity": 2.8, "refractive_index_at_589_nm": 1.7, "refractive_index_at_589_nm_by_polarisation": {"at 8° from c": 1.64, "along b": 1.68, "nearly perpendicular to the bc plane": 1.77}, "birefringence_at_long_wavelengths": 0.119, "birefringence_at_589_nm": 0.129, "abbe_number": 45, "onset_of_direct_absorption_at_1_per_μm_eV": 4.75, "onset_above_band_gap_eV": 0.17, "onset_of_direct_absorption_at_10_per_μm_eV": 6.05, "direct_absorption_at_589_nm_per_μm": 0, "efficiency_of_an_ideal_solar_cell_0.5_μm_thick_by_direct_absorption_percent": 0.0}, "ground_state": {"method": "r²SCAN+rVV10", "program": "dft", "energy_above_hull_meV_per_atom": 364, "magnetic_order": "none"}, "notes_on_the_results": {"notes": ["Every transition is moved up by 1.18 eV, which makes the least direct gap 4.59 eV, as in HSE06. That is also its band gap, to within 0.02 eV.", "The transition across r²SCAN+rVV10's least direct gap, at the zone-boundary point k = (0.5, 0, 0), is forbidden or nearly so: its Kane energy 2|p|²/m is under 0.01 eV. The first transition at that point whose mean Kane energy is 1 eV or more lies 1.72 eV higher.", "The polarisations' onsets lie close together: their spread, from where one reaches 1 per μm to where all do, is 0.05 eV.", "Up to 12 eV, the mean ε₂, smoothed by 0.1 eV, has peaks of 2.5 at 6.3 eV, 2.2 at 7.5 eV, 2.5 at 8.5 eV and 2.7 at 11.0 eV.", "The remaining notes are on the crystal's structure and ground state.", "Its volume ends 7% smaller than in the measured structure from which it began. The calculation leaves out thermal and zero-point expansion."]}, "run_times": {"this_property": ["HSE06 single point with band energies (56 atoms, 12 k-points, bands at 6 k-points): 60 s on 16 vCPUs (Intel Xeon).", "r²SCAN+rVV10 single point with independent-particle optics (56 atoms, 45 k-points, 223 bands, k·p interpolation between the k-points): 49 s on 16 vCPUs (AMD EPYC).", "r²SCAN+rVV10 single point with independent-particle optics (56 atoms, 45 k-points, 1 k-point for the optics, 79 empty bands): 40 s on 16 vCPUs (AMD EPYC).", "Together these used 40 vCPU-minutes."]}}